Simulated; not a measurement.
{"formula": "CsNp2S5", "space_group": "Immm", "property": "relaxed structure and formation energy", "method": {"name": "r²SCAN+rVV10", "program": "dft", "known_error": "On compounds of Pa to Cm in our tests, with or without rVV10, it missed over 50 measured formation enthalpies by 0.07 to 0.08 eV per atom and 147 volumes by 2.2% on average."}, "notes": ["A learned potential took the relaxation's first steps, and DFT finished it. No distortion of lower symmetry was looked for, except any that an order of spins or orbitals brings, so the crystal may be unstable against one.", "In our tests the cohesive energies of Th to Cm missed by up to 1 eV per atom.", "A label such as S1 counts that element's sites, in the structure's order.", "The formation energy is relative to bcc Cs, α-Np and orthorhombic S₈.", "A partly filled 5f shell has several states in r²SCAN, and a calculation can end in one that is up to 0.1 eV per atom above the lowest, with another gap and another ranking of the magnetic orders.", "The moments on neptunium are the spins alone, without the orbital moment, which opposes the spin and is usually as large or larger. The real moments on neptunium, and their order, may be quite different, or they may vanish.", "Neptunium has no stable isotope, so this crystal is radioactive.", "r²SCAN+rVV10 can choose the wrong magnetic order, or give one to a crystal that really has none."], "structure": {"cell": {"a": 4.179, "b": 6.896, "c": 14.197}, "sites": [["Cs", "2a", 0, 0, 0], ["Np", "4j", 0.5, 0, 0.3143], ["S", "2d", 0.5, 0, 0.5], ["S", "8l", 0, 0.2466, 0.3398]], "relaxed_in": "r²SCAN+rVV10", "before_relaxation": {"source": "a calculated one from the Alexandria database", "space_group": "Immm", "cell": {"a": 4.192, "b": 6.866, "c": 14.166}, "sites": [["Cs", "2a", 0, 0, 0], ["Np", "4j", 0.5, 0, 0.3136], ["S", "2d", 0.5, 0, 0.5], ["S", "8l", 0, 0.2455, 0.3375]]}}, "values": {"formation_energy_eV_per_atom": -1.648, "cohesive_energy_eV_per_atom": 4.9, "band_gap_eV": 0.22, "gap_is_direct": false, "least_direct_gap_eV": 0.32, "density_g_per_cm3": 6.23, "volume_Å3_per_atom": 25.57, "magnetic_order": "ferromagnetic", "kind_of_order_is_decided_in_this_method": true, "net_moment_μB_per_formula_unit": 5.0, "dimensions_of_bonding": 3, "is_polar": false, "nearest_neighbours_Å": {"Np–S": 2.64, "Cs–S": 3.45}, "neighbours": {"Cs": "10 S (2 at 3.45 and 8 at 3.55 Å)", "Np": "7 S (1 at 2.64, 4 at 2.72 and 2 at 2.80 Å)", "S1": "2 Np at 2.64 Å (180° apart) and 2 Cs at 3.45 Å", "S2": "3 Np (2 at 2.72 and 1 at 2.80 Å) and 2 Cs at 3.55 Å"}}, "notes_on_the_results": {"notes": ["Through its 7 S, Np shares edges with 6 Np, and a corner with 1 Np. That count leaves out Cs.", "No energy above the hull was calculated in this method.", "An order of the f orbitals shifts atoms by up to 0.03 Å, which is averaged out in the structure that is given. Before that averaging, half of Np has 7 S at 2.68 to 2.81 Å and half has 7 S at 2.60 to 2.80 Å.", "The band gap is indirect, from the zone-boundary point k = (0, 0, 1) to a point near k = (0.36, 0, 0). Both edges of the gap belong to the majority spin. The least direct gap within one spin lies at a point near k = (0.4, 0, 0). r²SCAN puts the filled 5f levels of neptunium too high and the empty ones too low, so the real gap may be much wider than r²SCAN's. Here k is in the reciprocal axes of the conventional cell.", "The f electrons can settle in several states here, and a plain start needn't reach the lowest. So after a first relaxation and search of the magnetic orders, the DFT code searched for it, on coarse settings and with no symmetry imposed. The r²SCAN+rVV10 structure and order were then found again, starting from that search's orbitals, which may have less symmetry than the structure that is given. A lower state may still exist, as in a larger cell. Each search of the orbitals was also tried with a negligible U, of 10⁻⁶ eV, which can change where it ends. The crystal isn't compared with competing phases, since their orbitals weren't searched in that way. The ground state wasn't run with spin–orbit coupling, since such a run can't be started from chosen orbitals here."]}, "run_times": {"relaxation_and_ground_state": ["The learned potential PET-OMat, first guess at the structure, which DFT may not use (8 atoms): 9 s on 4 vCPUs (AMD EPYC).", "r²SCAN+rVV10 single point, 26 runs: from 37 s (8 atoms, 72 k-points, spin-polarised, light settings) to 40 min (32 atoms, 18 k-points, spin-polarised, light settings) on 4 vCPUs, summing to 3.0 h.", "r²SCAN+rVV10 single point, 21 runs (spin-polarised): from 11 s (8 atoms, 240 k-points, light settings) to 8.6 min (16 atoms, 54 k-points) on 16 vCPUs, summing to 36 min.", "r²SCAN+rVV10 relaxation, 10 runs (spin-polarised): from 1.9 min (8 atoms, 192 k-points, 7 steps) to 3.1 h (32 atoms, 40 k-points, 10 steps) on 16 vCPUs (Intel Xeon), summing to 6.3 h.", "r²SCAN+rVV10 relaxation, 2 runs (8 atoms, spin-polarised): 25 min (192 k-points, 4 steps) and 28 min (96 k-points, 9 steps) on 4 vCPUs (Intel Xeon).", "r²SCAN+rVV10 search for the lowest filling of the orbitals, 2 runs (16 atoms, 12 k-points, spin-polarised, light settings): 4.3 to 6.7 min each on 8 vCPUs (Intel Xeon).", "r²SCAN+rVV10 search for the lowest filling of the orbitals, 4 runs (spin-polarised, light settings): from 46 s (8 atoms, 15 k-points) to 5.8 min (16 atoms, 12 k-points) on 4 vCPUs (Intel Xeon), summing to 13 min.", "r²SCAN+rVV10 single point with band energies, 3 runs (8 atoms, 576 k-points, spin-polarised): from 13 min (bands at 181 k-points) to 22 min (bands at 17 k-points) on 4 vCPUs (Intel Xeon), summing to 51 min.", "Together these used 132 vCPU-hours."]}}